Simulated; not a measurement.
{"material": "P6₃/mmc Hf₃Al₃C₅(0001) on I4₁md NbAs(001)", "family": "joints between two conductors", "design": {"substrate": "NbAs", "film": "Hf3Al3C5", "fit": 1}, "method": "One abrupt interface between two stoichiometric slabs in vacuum, at 0 K, with the film strained to the substrate. Indices are on the axes of each space group's standard setting. Each crystal was relaxed beforehand in r²SCAN+rVV10 in VASP. The learned potential PET-MAD ranked its faces and endings, and with D3 chose the arrangement, and but for magnetic metals and some other magnets set the film's thinning and inner displacements and each slab's far face, which DFT holds as they are. On earlier builds of our DFT code (PAW, 480 eV, dipole correction), r²SCAN+rVV10 first relaxed up to 6 Å on each side of the interface, and the same atoms of each slab alone, for up to three pairs of endings. The reported pair is the one that then had the highest work of separation less the cost of its two cuts, which is the potential's less what the bare slabs gain in DFT. The (001) of NbAs is cut with its metal outermost. Wherever its bare slab's outer plane isn't yet wholly of As, the method starts that slab again with its outer bilayer slid and turned over, so that each Nb lies over an atom of As in the next bilayer, and each As over one of Nb. The film is then joined to the substrate again. PET-MAD, with D3, tries 48 placings of the two relaxed slabs as rigid bodies, and r²SCAN+rVV10 relaxes the best. That cell ends 0.57 J/m² below the first, so it's reported, and its positions from the learned potential are that placing's. In the reported joined cell, NbAs's outer plane is wholly of As. The other bare slab is the search's own, and may not be its lowest.", "check_against_measurements": {"summary": "The works were compared with published values for 30 pairs. The 6 pairs of solid elements, whose values rest on estimated surface energies, were 0.27 J/m² off (root mean square), but the 24 of a metal on a carbide, nitride or boride, mostly measured as liquid drops and then raised by 28% (the median by which the solid metals' calculated surface energies exceed their liquids' measured surface tensions), were 1.3 J/m² too high on average, and their differences hardly beat predicting none (1.15 against 1.26 J/m²). The work functions of 41 faces, nearly all of elements, were 0.31 eV off, and 0.11 eV too low on average. Works between other compounds, and the distance, are unchecked. About a fifth of the library was added after this comparison: most of its magnets, ordered alloys and semimetals, every crystal of over 24 atoms, and those with Pr, Nd or a noble gas.", "properties": {"work of separation": {"bar": "missed, with an error in a change of 1.18 J/m², against a bar of 0.45 and 1.44 for predicting no change", "least_change_taken_as_resolved": "1.45 J/m²"}, "contact potential": {"bar": "missed, with an error in a change of 0.41 eV, against a bar of 0.30 and 0.82 for predicting no change", "least_change_taken_as_resolved": "0.45 eV"}}}, "warnings": ["Nothing tests how far the two crystals would react in time, or whether this interface could be grown. Other faces, endings or oxygen contents can give very different values."], "caution": "Some of these results are doubtful; see the notes after them.", "substrate": {"formula": "NbAs", "space_group": "I4_1md", "lattice_lengths_A": [3.454, 3.454, 11.718], "face": "(001)", "cells_in_the_ending": 1, "outer_planes_before_relaxing": "Nb, As at 1.0 Å, Nb at 2.9 Å", "on_the_relaxed_bare_face": "each element's outermost atom lies at a depth of 0.0 Å for As and 1.0 Å for Nb", "bare_work_function_eV": 4.47}, "film": {"formula": "Hf3Al3C5", "space_group": "P6_3/mmc", "lattice_lengths_A": [3.312, 3.312, 27.327], "face": "(0001)", "cells_in_the_ending": 1, "outer_planes_before_relaxing": "Al, C at 0.7 Å, Hf at 2.2 Å", "on_the_relaxed_bare_face": "each element's outermost atom lies at a depth of 0.0 Å for Al, 0.5 Å for C and 2.2 Å for Hf", "note": "The lattice lengths are the unstrained crystal's, and the bare levels the strained film's.", "bare_work_function_eV": 2.81}, "fit": "6 cells of Hf₃Al₃C₅(0001) on 5 of NbAs(001), with [11-20] along [010], in 59.6 Å² and 106 atoms; the film is strained by +4.3% and +0.3% in the plane and −1.1% along its normal", "values": {"work_of_separation_J_per_m2": 1.89, "shortest_distance_across_A": 2.46, "contact_potential_eV": -1.66}, "standard_errors": {}, "definitions": {"work_of_separation_J_per_m2": "The energy to part the interface into two relaxed slabs, with the film still strained.", "shortest_distance_across_A": "The shortest distance between an atom of the substrate and one of the film.", "contact_potential_eV": "The film's work function less the substrate's, on the bare faces that join."}, "search": ["the learned potential PET-MAD, with D3's dispersion, relaxed 32 placings of 2 pairs of endings, and has a work of separation of 3.32 J/m² for the first joined cell, against its own bare slabs", "NbAs ends, before relaxing and in one cell of its face, in Nb, As at 1.0 Å, Nb at 2.9 Å", "Hf₃Al₃C₅ ends, before relaxing and in one cell of its face, in Al, C at 0.7 Å, Hf at 2.2 Å"], "other_endings": ["ranked 0.21 J/m² behind, before the first pair was started again, was the pair with Hf₃Al₃C₅ ending in AlC, Al at 2.0 Å, C at 2.7 Å", "only the first pair of endings was started again, so the others' values aren't given"], "bonding": "shortest distance across 2.46 Å (Al–As, the film's atom first); contacts within 1.17 times their covalent radii and 0.7 Å of both atoms' shortest: Al–As 6.7 per nm² at 2.46–2.74 Å, Al–Nb 3.4 per nm² at 3.08–3.16 Å", "structure": {"cell_A": [[3.454, 0.0, 0.0], [0.0, 17.268, 0.0], [0.0, 0.0, 38.4]], "symbols": "As Nb As Nb As Nb As Nb As Nb As Nb As Nb As Nb As Nb As Nb As Nb As Nb As Nb As Nb As Nb As Nb As Nb As Nb As Nb As Nb Al C Al C Hf C Hf C Hf C Al Al C Al C Hf C Hf C Hf C Al Al C Al C Hf C Hf C Hf C Al Al C Al C Hf C Hf C Hf C Al Al C Al C Hf C Hf C Hf C Al Al C Al C Hf C Hf C Hf C Al", "substrate_atoms": 40, "positions_from_the_learned_potential_A": [[1.72, 1.72, 7.3], [0.0, 17.26, 8.22], [0.0, 1.72, 10.22], [1.73, 17.26, 11.19], [0.0, 17.26, 13.13], [1.73, 1.72, 14.09], [1.73, 15.54, 16.88], [0.0, 13.81, 15.88], [1.72, 5.17, 7.3], [0.0, 3.45, 8.22], [0.0, 5.17, 10.22], [1.73, 3.45, 11.19], [0.0, 3.45, 13.13], [1.73, 5.18, 14.09], [1.73, 8.63, 16.88], [0.0, 6.9, 15.88], [1.72, 8.63, 7.3], [0.0, 6.9, 8.22], [0.0, 8.63, 10.22], [1.73, 6.9, 11.19], [0.0, 6.9, 13.13], [1.73, 8.63, 14.09], [1.73, 1.72, 16.88], [0.0, 10.36, 15.88], [1.72, 12.08, 7.3], [0.0, 10.35, 8.22], [0.0, 12.08, 10.22], [1.73, 10.36, 11.19], [0.0, 10.36, 13.13], [1.73, 12.08, 14.09], [1.73, 5.18, 16.88], [0.0, 17.26, 15.88], [1.72, 15.53, 7.3], [0.0, 13.81, 8.22], [0.0, 15.53, 10.22], [1.73, 13.81, 11.19], [0.0, 13.81, 13.13], [1.73, 15.54, 14.09], [1.73, 12.08, 16.88], [0.0, 3.45, 15.88], [0.8, 6.9, 31.1], [2.53, 5.97, 30.91], [2.53, 5.96, 28.95], [0.8, 6.92, 28.06], [0.8, 5.02, 26.68], [2.53, 5.97, 25.41], [0.8, 6.93, 24.09], [0.8, 5.01, 22.72], [2.53, 5.96, 21.56], [0.8, 6.96, 19.88], [0.8, 5.03, 19.36], [2.53, 4.02, 31.1], [0.8, 3.09, 30.91], [0.8, 3.08, 28.95], [2.53, 4.04, 28.06], [2.53, 2.14, 26.68], [0.8, 3.09, 25.41], [2.53, 4.05, 24.09], [2.53, 2.13, 22.72], [0.8, 3.08, 21.56], [2.53, 4.08, 19.88], [2.53, 2.15, 19.36], [0.8, 1.14, 31.1], [2.53, 0.22, 30.91], [2.53, 0.2, 28.95], [0.8, 1.16, 28.06], [0.8, 16.53, 26.68], [2.53, 0.21, 25.41], [0.8, 1.17, 24.09], [0.8, 16.52, 22.72], [2.53, 0.2, 21.56], [0.8, 1.21, 19.88], [0.8, 16.54, 19.36], [2.53, 15.53, 31.1], [0.8, 14.6, 30.91], [0.8, 14.59, 28.95], [2.53, 15.55, 28.06], [2.53, 13.65, 26.68], [0.8, 14.6, 25.41], [2.53, 15.56, 24.09], [2.53, 13.65, 22.72], [0.8, 14.59, 21.56], [2.53, 15.6, 19.88], [2.53, 13.66, 19.36], [0.8, 12.66, 31.1], [2.53, 11.73, 30.91], [2.53, 11.72, 28.95], [0.8, 12.68, 28.06], [0.8, 10.77, 26.68], [2.53, 11.72, 25.41], [0.8, 12.68, 24.09], [0.8, 10.77, 22.72], [2.53, 11.71, 21.56], [0.8, 12.72, 19.88], [0.8, 10.78, 19.36], [2.53, 9.78, 31.1], [0.8, 8.85, 30.91], [0.8, 8.84, 28.95], [2.53, 9.8, 28.06], [2.53, 7.9, 26.68], [0.8, 8.84, 25.41], [2.53, 9.81, 24.09], [2.53, 7.89, 22.72], [0.8, 8.84, 21.56], [2.53, 9.84, 19.88], [2.53, 7.91, 19.36]], "relaxed_positions_A": [[1.72, 1.72, 7.3], [0.0, 17.26, 8.22], [0.0, 1.72, 10.22], [1.73, 17.26, 11.19], [0.02, 17.25, 13.15], [1.74, 1.71, 14.08], [1.83, 15.47, 16.87], [0.1, 13.79, 15.83], [1.72, 5.17, 7.3], [0.0, 3.45, 8.22], [0.0, 5.17, 10.22], [1.73, 3.45, 11.19], [0.01, 3.43, 13.12], [1.73, 5.17, 14.07], [1.81, 8.62, 16.87], [0.08, 6.89, 15.82], [1.72, 8.63, 7.3], [0.0, 6.9, 8.22], [0.0, 8.63, 10.22], [1.73, 6.9, 11.19], [0.01, 6.9, 13.11], [1.75, 8.6, 14.08], [1.81, 1.7, 16.88], [0.13, 10.38, 15.99], [1.72, 12.08, 7.3], [0.0, 10.35, 8.22], [0.0, 12.08, 10.22], [1.73, 10.36, 11.19], [0.02, 10.34, 13.16], [1.75, 12.07, 14.09], [1.81, 5.16, 16.87], [0.1, 17.18, 15.97], [1.72, 15.53, 7.3], [0.0, 13.81, 8.22], [0.0, 15.53, 10.22], [1.73, 13.81, 11.19], [0.02, 13.79, 13.12], [1.75, 15.51, 14.07], [1.86, 12.08, 16.94], [0.1, 3.44, 15.84], [0.48, 6.91, 31.02], [2.21, 5.98, 30.83], [2.21, 5.97, 28.87], [0.48, 6.93, 27.98], [0.48, 5.03, 26.6], [2.21, 5.98, 25.33], [0.49, 6.95, 24.0], [0.49, 5.04, 22.65], [2.23, 5.97, 21.42], [0.46, 6.96, 19.89], [0.51, 5.03, 19.17], [2.21, 4.03, 31.02], [0.48, 3.1, 30.83], [0.48, 3.09, 28.87], [2.21, 4.05, 27.98], [2.21, 2.15, 26.6], [0.48, 3.1, 25.33], [2.21, 4.06, 24.02], [2.21, 2.15, 22.67], [0.49, 3.09, 21.45], [2.24, 4.09, 19.96], [2.22, 2.18, 19.25], [0.48, 1.16, 31.02], [2.21, 0.23, 30.83], [2.21, 0.21, 28.87], [0.48, 1.17, 27.98], [0.48, 16.54, 26.6], [2.21, 0.22, 25.33], [0.49, 1.18, 24.01], [0.48, 16.53, 22.65], [2.2, 0.2, 21.4], [0.47, 1.22, 19.99], [0.43, 16.63, 19.06], [2.21, 15.54, 31.02], [0.48, 14.62, 30.83], [0.48, 14.6, 28.87], [2.21, 15.56, 27.98], [2.21, 13.66, 26.6], [0.48, 14.61, 25.33], [2.21, 15.57, 24.0], [2.2, 13.67, 22.63], [0.47, 14.62, 21.38], [2.19, 15.61, 19.92], [2.19, 13.68, 19.13], [0.48, 12.67, 31.02], [2.21, 11.74, 30.83], [2.21, 11.73, 28.87], [0.48, 12.69, 27.98], [0.48, 10.78, 26.6], [2.21, 11.73, 25.33], [0.48, 12.7, 23.99], [0.47, 10.79, 22.64], [2.2, 11.73, 21.37], [0.45, 12.73, 19.9], [0.42, 10.77, 19.03], [2.21, 9.79, 31.02], [0.48, 8.86, 30.83], [0.48, 8.85, 28.87], [2.21, 9.81, 27.98], [2.21, 7.91, 26.6], [0.48, 8.85, 25.33], [2.21, 9.83, 24.0], [2.21, 7.91, 22.65], [0.47, 8.89, 21.41], [2.18, 9.85, 19.98], [2.18, 7.94, 19.22]], "largest_force_eV_per_A": 0.047}, "notes_on_the_results": {"warnings": ["Hf₃Al₃C₅ has few states at its Fermi level, which its faces, strain or doping can therefore move, and it's calculated without spin–orbit coupling.", "The joined cell has rearranged, moving an atom of Nb in NbAs by 2.1 Å, and another search could end elsewhere.", "Alone, the slab of NbAs has rearranged, moving an atom of Nb by 2.1 Å, much as in the joined cell. Its bare levels are that slab's, and the work is measured against it.", "The new slab is one more start, and not a search of the face's reconstructions, and the second joined cell is one more placing. A lower joined cell would have a higher work, and could have another line-up and dipole. The comparison with measurements had each search's own bare slabs and joined cell, so it doesn't test a work that is found this way.", "The pairs of endings were ranked before this one was started again, and another could come first if it were too. The standard errors don't allow for that, or for a tie between endings."]}, "run_times": ["structure search with the learned potential PET-MAD and D3 (106 atoms): 168 s on 16 vCPUs (Intel Xeon).", "r²SCAN+rVV10 relaxation of a slab in our DFT code, 5 runs (40 to 106 atoms): 82 to 1,184 s each on 16 vCPUs (AMD EPYC).", "r²SCAN+rVV10 single point of a slab in our DFT code, 2 runs (106 atoms): 332 to 600 s each on 60 vCPUs (AMD EPYC, Intel Xeon).", "r²SCAN+rVV10 single point of a slab in our DFT code, 3 runs (40 to 66 atoms): 60 to 269 s each on 16 vCPUs (AMD EPYC).", "r²SCAN+rVV10 single point of a slab in our DFT code, 2 runs (106 atoms): 178 to 274 s each on 32 vCPUs (AMD EPYC).", "r²SCAN+rVV10 single point of a slab in our DFT code, 3 runs (40 to 66 atoms): 48 to 92 s each on 16 vCPUs (AMD EPYC).", "r²SCAN+rVV10 relaxation of a slab in our DFT code (40 atoms): 66 s on 8 vCPUs (AMD EPYC).", "search of a film's placings with the learned potential PET-MAD and D3 (106 atoms): 28 s on 16 vCPUs (Intel Xeon).", "r²SCAN+rVV10 relaxation of a slab in our DFT code (106 atoms): 833 s on 16 vCPUs (Intel Xeon)."]}